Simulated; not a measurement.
{"formula": "Dy2Co7B3", "space_group": "P6/mmm", "property": "magnetic moments under pressure", "method": {"name": "r²SCAN, from cells of slightly less and more volume with the shape and atoms relaxed, at 0 K", "program": "our DFT code", "known_error": "In our tests of r²SCAN on three strongly magnetic metals, the net moment's fall with pressure was within 12% of the measured one in two of them, but three times too small in YFe₂, and in 29 crystals whose d ln m/d ln V was 1 or more, another meta-GGA found no magnetic order in half, and typically differed by a factor of two in the rest; none of those tests used our PAW files with 4f in the core."}, "notes": ["The remaining notes are on the crystal's structure and ground state.", "Dy is calculated as trivalent, with its 4f electrons held in the core, so their moment and levels are left out. Its PAW file is pslibrary's, regenerated with an added f projector that was set by agreement with VASP.", "r²SCAN puts the magnetic metals Cr, Fe and Co too low in energy beside many of their compounds, so one that has been made can seem unstable, most of all where that element is among its competing phases.", "r²SCAN can give a metal moments that are too large, or that the real one lacks, and can choose the wrong order."], "caution": "Some of these results are doubtful; see the notes after them.", "values": {"log_moment_slope_with_log_volume": 1.1, "hydrostatic_bulk_modulus_GPa": 193}, "structure": {"cell": {"a": 5.02, "c": 12.584}, "sites": [["Dy", "1a", 0, 0, 0], ["Dy", "1b", 0, 0, 0.5], ["Dy", "2e", 0, 0, 0.2638], ["Co", "2c", "1/3", "2/3", 0], ["Co", "6i", 0.5, 0, 0.1534], ["Co", "6i", 0.5, 0, 0.3851], ["B", "2d", "1/3", "2/3", 0.5], ["B", "4h", "1/3", "2/3", 0.2706]], "relaxed_in": "r²SCAN", "starting_structure": "a measured one from the Crystallography Open Database"}, "ground_state": {"method": "r²SCAN", "program": "our DFT code", "energy_above_hull_meV_per_atom": 33, "magnetic_order_without_4f_moments": "ferromagnetic"}, "notes_on_the_results": {"notes": ["With 2% less and more volume (steps of 0.02 in ln V), and the shape and atoms relaxed, in the same magnetic order, the pressure changes by +4.03 and −3.70 GPa, which is a bulk modulus of 193 GPa. Each 1% of volume changes a by 0.34% and c by 0.32%.", "The integral of the spin density's size, which is 0.66 μB per atom, changes by −2.30% when squeezed and by +2.12% when stretched, so d ln m/d ln V is 1.10. The net moment changes by −0.089 and +0.074 μB per formula unit.", "Its elastic constants didn't settle whether the structure is mechanically stable, and these results are for it with its symmetry kept."]}, "run_times": {"this_property": ["Our DFT code, r²SCAN relaxation in a fixed cell, 5 runs (24 atoms, 400 k-points, spin-polarised): from 88 s (1 step) to 3.7 min (5 steps) on 16 vCPUs, summing to 13 min."]}}